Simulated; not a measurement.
{"formula": "Y2Bi4S9", "space_group": "P-3c1", "property": "lattice thermal conductivity", "of": {"temperature_K": 600}, "method": {"name": "the phonons' Boltzmann equation with three-phonon, four-phonon and isotope scattering, and wave-like tunnelling between branches, on forces from r²SCAN+rVV10", "program": "The DFT code, phono3py 4.13 and FourPhonon 1.3, with our own scripts for the force constants", "known_error": "In our tests near 300 K, some in PBEsol, crystals that were too anharmonic for this method or had imaginary modes came out at 0.3 to 4 times the measured value."}, "notes": ["The crystal is taken as perfectly ordered, and any mixing of its elements on one kind of site, as in a solid solution, would usually lower the conductivity, and greatly if their masses differ widely.", "An element's sites are numbered in the order in which the structure lists them.", "Wavevectors q are in the reciprocal axes of the conventional cell.", "The vibrations are calculated without spin–orbit coupling, which can shift them with such heavy atoms.", "The remaining notes are on the crystal's structure and ground state.", "Without spin–orbit coupling, the gap in r²SCAN+rVV10 of a compound of Pb, Bi or Po can be far wider than the real one, as it is in PbTe and Bi₂Te₃.", "With spin–orbit coupling a gap in r²SCAN+rVV10 is usually too narrow, so it needn't be nearer the real one than the gap without."], "caution": "Some of these results are doubtful; see the notes after them.", "values": {"conductivity_W_per_m_K": null}, "structure": {"cell": {"a": 7.016, "c": 18.613}, "sites": [["Y", "4c", 0, 0, 0.1494], ["Bi", "4d", "1/3", "2/3", 0.0175], ["Bi", "4d", "1/3", "2/3", 0.3143], ["S", "6f", 0.2919, 0, 0.25], ["S", "12g", 0.035, 0.3605, 0.9161]], "relaxed_in": "r²SCAN+rVV10", "starting_structure": "a calculated one from the Alexandria database"}, "ground_state": {"method": "r²SCAN+rVV10", "program": "dft", "energy_above_hull_meV_per_atom": 52, "magnetic_order": "none"}, "notes_on_the_results": {"notes": ["The conductivity isn't settled, since at 600 K the calculated widths of its phonons are on average 8.9% of their frequencies, and we trust this perturbation theory only up to 8%. The fitted force constants give no imaginary phonon.", "The solution itself came to 0.93 W/(m K), as a mean over directions. That and the figures below may be far off, and count as no values. In our tests, crystals that were too anharmonic mostly came out at 0.4 to 0.9 times their measured conductivities, but CuI at 4 times. The force constants were fitted to the forces in 48 randomly displaced supercells, with Born charges found by perturbation theory with r²SCAN.", "By direction, the solution came to 0.92 W/(m K) in the plane of a and b, and 0.95 along c.", "The heat capacity is 1.54 MJ/(m³ K). In displacements as large as classical thermal motion's, the cubic forces are 28% of the harmonic ones. The strongest bonds set that figure, which says little of a loosely held atom. Over all the modes, most of which carry little heat, the phonons' widths are on average 8.9% of their frequencies. Four-phonon collisions make 18% of the scattering of those that carry the heat.", "Half of the heat is carried by phonons below 25 cm⁻¹, and nine tenths below 82, in a spectrum that reaches 318. Half is carried by free paths of over 18 nm, in modes that hold 0.41% of the heat capacity. Half is carried by phonons that are faster than 1.7 km/s, and half by those that live longer than 9.4 ps. These medians follow whichever modes still carry the heat, so more scattering can raise them.", "By frequency, in steps of 20 cm⁻¹ from zero, the shares of the heat are 37, 37, 9, 7, 4, 1, 1 and 1%, with 5% above 160. By branch, counted from the lowest at each wavevector, the first 6 carry 28, 19, 10, 10, 2 and 6%, and the other 84 together 25%.", "These are the 8 modes with the largest shares of the heat on this mesh of 147 wavevectors, each with its number of equivalent wavevectors, its frequency, speed and lifetime, and their joint share: branch 1 at q = (1/7, 0, 0), ×6, 14 cm⁻¹, 1.8 km/s, 33 ps, 8.5%; branch 4 at q = (1/7, 0, 0), ×6, 33 cm⁻¹, 3.6 km/s, 6.0 ps, 6.0%; branch 1 at q = (0, 1/7, 1/3), ×6, 17 cm⁻¹, 1.7 km/s, 30 ps, 5.7%; branch 2 at q = (1/7, 0, 0), ×6, 17 cm⁻¹, 1.9 km/s, 20 ps, 5.6%; branch 3 at q = (0, 0, 1/3), ×2, 23 cm⁻¹, 3.6 km/s, 18 ps, 5.2%; branch 2 at q = (0, 1/7, 1/3), ×6, 17 cm⁻¹, 1.7 km/s, 27 ps, 5.0%; branch 1 at q = (1/7, 0, 1/3), ×6, 18 cm⁻¹, 1.9 km/s, 20 ps, 4.2%; branch 6 at q = (1/7, 0, 1/3), ×6, 40 cm⁻¹, 3.5 km/s, 4.2 ps, 3.3%. The modes nearest Γ also stand for the longer waves that the mesh misses, so their shares, and those of the lowest frequencies, depend on the mesh. The four-phonon rates are sampled at random, so the lifetime and share of a mode that is scattered mostly that way can be far off.", "It would be 13% higher without four-phonon scattering, the same with one isotope of each element, and the same by relaxation times. Tunnelling between modes gives 42% of it, or 0.39 W/(m K), which is left out of the shares of the heat above. Our own correction for the longest sound waves, which phono3py's mesh samples poorly, gives 12% of the conductivity. In grains of 100 nm, whose walls scatter every phonon, it is 0.81 W/(m K), or 87% as much. That includes 0.39 W/(m K) of tunnelling, which was calculated again with the walls' scattering added to the modes' widths. Of the heat in those grains, tunnelling aside, half is carried below 30 cm⁻¹ and nine tenths below 91, and the lowest three branches carry 49%. Tunnelling isn't calculated again for the mean values without four-phonon scattering and with one isotope of each element, but is held at 0.39 W/(m K).", "By the fitted force constants, the lowest optical mode at Γ is 33 cm⁻¹, moving the atoms mostly perpendicular to c, with 80% of its kinetic energy on Bi (68% on Bi1 and 12% on Bi2) and 13% on S (11% on S2); and the lowest mode of the waves that double the cell, at A, is 19 cm⁻¹, moving the atoms mostly perpendicular to c, with 67% of its kinetic energy on Bi (36% on Bi1 and 31% on Bi2), 20% on S (14% on S2) and 13% on Y. Under 40 cm⁻¹ the fit can be off by tens of cm⁻¹, and can hide a weak instability. A mode can be low because its atoms are heavy, so these shares needn't show which atom is held most loosely.", "At 600 K its phonons are strongly damped. Heat then also shifts their frequencies, which is left out, and can change the value by a third or more.", "A separate calculation of its harmonic spectrum, by frozen waves, found no imaginary mode at its own wavevectors.", "The remaining notes are on the crystal's structure and ground state.", "The ground state's band edges weren't searched for again with spin–orbit coupling, so its gap with that may be too wide."]}, "run_times": {"this_property": ["Drawing of randomly displaced supercells: 2 s on 4 vCPUs (AMD EPYC).", "r²SCAN+rVV10 single point, 52 runs: from 9 s (90 atoms, 3 k-points) to 2.0 min (150 atoms, 2×2×2 k-mesh) on 16 vCPUs, summing to 33 min.", "r²SCAN DFPT permittivity and Born charges with their ground state (30 atoms, 36 k-points, further k-points of its own for the field's response): 49 s on 16 vCPUs (AMD EPYC).", "phono3py and FourPhonon, phonon Boltzmann transport with three-phonon scattering and randomly sampled four-phonon processes, after a fit of force constants to given forces (30 atoms, 147 three-phonon q-points): 3.9 min on 16 vCPUs (Intel Xeon).", "Together these used 10 vCPU-hours."]}}